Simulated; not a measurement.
{"formula": "FrBe4As3", "space_group": "P4/mmm", "property": "spin–orbit splittings at the band edges", "method": {"name": "r²SCAN with spin–orbit coupling", "program": "dft", "known_error": "In our tests on 11 semiconductors with no atom heavier than tellurium, r²SCAN's split-off energies were typically 5% under the measured ones (in Carrier and Wei, arXiv:cond-mat/0403409), while its gaps are usually too narrow, and its spin splittings have had only one test against measurement (Sakano et al., arXiv:1205.3005)."}, "notes": ["The bands, and so the gap, were made self-consistent with spin–orbit coupling, with no atom moved.", "The crystal has an inversion, which with time reversal keeps every level twofold, so no band's spins are split.", "The remaining notes are on the crystal's structure and ground state.", "Nearly all the compounds of Fr from which the hull is built are copies of like elements' compounds, so a missing competing phase is likelier than usual.", "With spin–orbit coupling a gap in r²SCAN is usually too narrow, so it needn't be nearer the real one than the gap without."], "structure": {"cell": {"a": 3.822, "c": 10.551}, "sites": [["Fr", "1a", 0, 0, 0], ["Be", "4i", 0, 0.5, 0.3614], ["As", "1b", 0, 0, 0.5], ["As", "2h", 0.5, 0.5, 0.2473]], "relaxed_in": "r²SCAN", "starting_structure": "a guess, made by putting other elements into another crystal's structure, with its cell estimated from like compounds, by learned potentials and a fit to DFT's volumes"}, "values": {"r²SCAN_gap_without_the_coupling_eV": 0.96, "r²SCAN_gap_with_the_coupling_eV": 0.84, "valence_top_at": "Γ", "conduction_bottom_at": "M", "valence_split_off_energy_eV": 0.39, "valence_spin_splitting_meV": 0, "valence_spin_splitting_coefficient_α_eV_Å": 0, "conduction_spin_splitting_meV": 0, "conduction_spin_splitting_coefficient_α_eV_Å": 0}, "ground_state": {"method": "r²SCAN", "program": "dft", "energy_above_hull_meV_per_atom": 0, "magnetic_order": "none"}, "notes_on_the_results": {"notes": ["Without the coupling, the valence edge at Γ has three levels within 254 meV. With it, the second pair of levels there lies 96 meV lower than the first, and the third 502 meV lower. That fits one threefold level which the crystal field has split, with a split-off energy of 389 meV, though the levels' orbitals weren't examined.", "Without the coupling, the conduction edge isn't a threefold level that lies clear of the other bands, so it gets no split-off energy.", "The remaining notes are on the crystal's structure and ground state.", "At its size, the gap in r²SCAN is typically 20 to 40% too narrow, by our tests, and can be under half the real one."]}, "run_times": {"this_property": ["r²SCAN+SOC single point with band energies (8 atoms, 100 k-points, with a search for the band edges over many further k-points): 26 s on 16 vCPUs (AMD EPYC)."]}}